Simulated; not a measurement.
{"formula": "SrCa6Mg5", "space_group": "Cmmm", "property": "Bader charges", "method": {"name": "r²SCAN, with Bader's analysis of the density", "program": "our DFT code", "known_error": "In our tests on over 100 crystals, our DFT code's and VASP's mean charges of an element differed by 0.01 e in the median, and by about 0.3 e at most, in perchlorates, where our DFT code's match a calculation with all the electrons."}, "notes": ["Sites are numbered by element in the order of the structure's list, and are given only where an element's atoms differ by 0.05 e or more.", "A Bader charge is not an oxidation state: in a salt it's usually smaller, and in an alloy it also counts how the atoms share the space.", "Our own script averages the atoms' charges, and gives any maximum of the density on a bond between two like atoms of a non-metal or metalloid to those atoms.", "Electrons between the atoms, as in an electride, count as an atom's unless the density has a maximum there."], "structure": {"cell": {"a": 5.681, "b": 16.933, "c": 8.453}, "sites": [["Sr", "2a", 0, 0, 0], ["Ca", "4l", 0, 0.5, 0.275], ["Ca", "8n", 0, 0.1742, 0.2658], ["Mg", "2d", 0, 0, 0.5], ["Mg", "4i", 0, 0.3364, 0], ["Mg", "4j", 0, 0.3361, 0.5]], "relaxed_in": "r²SCAN", "starting_structure": "a calculated one from the Alexandria database"}, "values": {"mean_charges_e": {"Sr": 0.86, "Ca": 1.16, "Mg": -1.56}, "charges_of_unlike_sites_e": {"Mg1": -1.83, "Mg2": -1.64, "Mg3": -1.35}, "mean_basin_volumes_Å3": {"Sr": 29.2, "Ca": 19.6, "Mg": 52.0}}, "ground_state": {"method": "r²SCAN", "program": "our DFT code", "energy_above_hull_meV_per_atom": 56, "magnetic_order": "none"}, "run_times": {"this_property": ["Our DFT code, r²SCAN single point with Bader charges (12 atoms, 216 k-points): 11 s on 16 vCPUs (AMD EPYC)."]}}